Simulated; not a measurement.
{"formula": "RhIrGe2", "space_group": "Pmn2_1", "property": "orbital make-up of the electronic states", "method": {"name": "r²SCAN, with Löwdin's projections of the states", "program": "our DFT code", "known_error": "In our tests on 61 crystals, our DFT code and VASP agreed within 0.05 eV on a centre and 1 point on a share nine times in ten, but another choice of orbitals often changes a share by 10 to 60% of itself, and typically moves a centre by 0.1 eV, or by 0.3 for an early metal's d and 0.7 for a metal's p."}, "notes": ["Our DFT code projects the states on free atoms' orbitals, made orthogonal by Löwdin's method, and our own script averages over energy, so counts and shares are approximate.", "A shell's centre is the mean energy of the middle 80% of its filled states, over all its element's atoms, and its marks are the means around their 10% and 90% points. Its count includes its share of the bonds, so a formally empty shell has one too.", "Energies are from the Fermi level, and states are counted down to −12 eV, or −17 for Ge 4s and Ge 4p. A shell may have gaps between its marks, so its centre is a mean and needn't be a level. Weight in a distant band can pull a mark far out, and the centre too.", "Densities of states are of both spins, and are converged to about 5%, except beside narrow peaks and in dips. Those at the Fermi level are averaged over about 0.1 eV, so beside a steep edge they take in its tail.", "The rest of the states lies in shells that aren't named, such as most elements' outer s, or in no orbital, as between the atoms. Most metals' empty p shells aren't projected on, so their neighbours' counts and shares take in part of that weight.", "These states are calculated without spin–orbit coupling, which would split Ir 5d."], "structure": {"cell": {"a": 3.466, "b": 5.615, "c": 6.323}, "sites": [["Rh", "2a", 0, 0.2469, 0], ["Ir", "2a", 0, 0.7461, 0.0862], ["Ge", "2a", 0, 0.0566, 0.366], ["Ge", "2a", 0, 0.5561, 0.7201]], "relaxed_in": "r²SCAN", "starting_structure": "a calculated one from the Open Quantum Materials Database"}, "values": {"filled_shells": {"Rh 4d": {"electrons_per_atom": 8.4, "centre_eV": -2.67, "lower_mark_eV": -5.2, "upper_mark_eV": -0.8}, "Ir 5d": {"electrons_per_atom": 8.1, "centre_eV": -2.96, "lower_mark_eV": -5.7, "upper_mark_eV": -0.8}, "Ge 4s": {"electrons_per_atom": 1.4, "centre_eV": -9.18, "lower_mark_eV": -11.2, "upper_mark_eV": -4.2}, "Ge 4p": {"electrons_per_atom": 2.6, "centre_eV": -3.98, "lower_mark_eV": -7.4, "upper_mark_eV": -1.1}}, "states_at_the_fermi_level_per_eV_per_atom": 0.48, "mean_states_per_eV_per_atom_in_ranges_from_the_fermi_level": {"−1.5 to 0 eV": 0.82, "−0.3 to 0 eV": 0.55, "0 to 0.3 eV": 0.39, "0 to 1.5 eV": 0.25}, "shares_at_the_fermi_level_percent": {"Ge 4p": 32, "Ir 5d": 29, "Rh 4d": 28, "Ge 4s": 6, "the rest": 5}, "states_at_the_fermi_level_per_eV_per_atom_of_its_element": {"Rh 4d": 0.54, "Ir 5d": 0.56, "Ge 4s": 0.056, "Ge 4p": 0.31}}, "ground_state": {"method": "r²SCAN", "program": "our DFT code", "energy_above_hull_meV_per_atom": 0, "magnetic_order": "none"}, "notes_on_the_results": {"notes": ["Within 1.5 eV of the Fermi level the density of states, per eV and atom and averaged over about 0.1 eV, is highest (1.16) at −1.10 eV. Within 1.5 eV of the Fermi level it is lowest (0.14) at +0.85 eV."]}, "run_times": {"this_property": ["Our DFT code, r²SCAN single point with density of states (8 atoms, 420 k-points, 2,508-point k-mesh for the density of states): 33 s on 16 vCPUs (AMD EPYC)."]}}